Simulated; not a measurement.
{"series": "Core levels after a step on several surfaces: first Ti(NMe₂)₄ binds at X–H and loses NMe₂ as HNMe₂; and in this step H₂O replaces the grafted group's NMe₂ with OH, releasing HNMe₂", "what_changes": "the surface", "about": "These values are gathered from the members' own records, and the series may have further members that aren't given here. A pair of members is compared in the methods that have both. The methods disagree on it if two put it in opposite orders, each by more than any stated margin, and it's otherwise too close to tell if one is within that margin. Signs are counted likewise. A percentage is null where the mean size is within the margin. Agreement between methods doesn't show that they're right.", "quantities": [{"quantity": "Ti 2p3/2 binding energy from the clean face's vacuum level, in eV", "methods_and_checks": ["Plane-wave PAW DFT in VASP 6.6.1, as the difference of total energies with and without a core hole, corrected on a surface for the hole's periodic images. Each functional takes the same structure, which r²SCAN+rVV10 in our DFT code relaxed, mostly from a learned potential's proposal. Each element's binding energies are tied to one measured line, so the functionals' agreement on their size shows little, and it's their changes between members that test them. The runs have a frozen core, and on our test molecules r²SCAN's 2p shifts of Al, Si, P and S were on average 6 to 7% larger than all-electron PySCF's, by up to 0.6 eV, and some metals' were off by as large a share or more. A small shift whose initial- and final-state parts nearly cancel can be off by a larger one. A member with unlike atoms of an element gives the sort that its note names. Unless the quantity names an element, that atom can be of another element from one member to the next, as the one that binds comes first. Outside metals each face has its own zero, its vacuum level, so a change of binding energy between faces includes that of their potentials, and spectra wouldn't show it as it stands. Members can differ in their site and coverage, and their own records have the known errors."], "members": [{"member": "amorphous InGaZnO₄ with 6.9 OH per nm²", "note": "2p3/2 of Ti in C4H13N2OTi, bonded to O and 2 N, and to 2 O of the surface; its sort is unchecked against measurements", "r²SCAN": 461.48, "HSE06": 461.6, "PBEsol": 461.14}, {"member": "amorphous Ta₂O₅ with 4.7 OH per nm²", "note": "2p3/2 of Ti in C4H13N2OTi, bonded to O and 2 N, and to 2 O of the surface; its own record has a doubt; its sort is unchecked against measurements", "r²SCAN": 461.58, "HSE06": 461.62, "PBEsol": 461.26}, {"member": "hydroxylated anatase TiO₂(001), with 4.7 terminal OH per nm²", "note": "2p3/2 of Ti in C4H13N2OTi, bonded to 2 N and O, and to 2 O of the surface; its sort is unchecked against measurements", "r²SCAN": 461.74, "HSE06": 461.75, "PBEsol": 461.45}, {"member": "hydroxylated hexagonal La₂O₃(0001), with 10.0 OH per nm²", "note": "2p3/2 of Ti in C4H13N2OTi, bonded to O and 2 N, and to 2 O of the surface; its own record has a doubt; its sort is unchecked against measurements. Its energy was slow to settle, as La₂O₃'s is without a hole too.", "r²SCAN": 459.9, "HSE06": 459.95, "PBEsol": 459.57}], "agreement": {"margin": 0.1, "all methods": {"on_each_member's_sign": {"agree": 4, "disagree": 0}, "on_each_pair's_order": {"agree": 5, "disagree": 0, "too_close_to_tell": 1}}, "HSE06 against r²SCAN": {"on_each_member's_sign": {"agree": 4, "disagree": 0}, "on_each_pair's_order": {"agree": 5, "disagree": 0, "too_close_to_tell": 1}, "mean_difference": 0.055, "mean_absolute_difference_as_percent_of_the_mean_size": 0.0, "mean_absolute_difference_in_changes_between_members_as_percent_of_their_mean_size": 6.0}, "PBEsol against r²SCAN": {"on_each_member's_sign": {"agree": 4, "disagree": 0}, "on_each_pair's_order": {"agree": 5, "disagree": 0, "too_close_to_tell": 1}, "mean_difference": -0.32, "mean_absolute_difference_as_percent_of_the_mean_size": 0.1, "mean_absolute_difference_in_changes_between_members_as_percent_of_their_mean_size": 2.8}}}, {"quantity": "N 1s binding energy from the clean face's vacuum level, in eV", "methods_and_checks": ["Plane-wave PAW DFT in VASP 6.6.1, as the difference of total energies with and without a core hole, corrected on a surface for the hole's periodic images. Each functional takes the same structure, which r²SCAN+rVV10 in our DFT code relaxed, mostly from a learned potential's proposal. Each element's binding energies are tied to one measured line, so the functionals' agreement on their size shows little, and it's their changes between members that test them. The runs have a frozen core, and on our test molecules r²SCAN's 2p shifts of Al, Si, P and S were on average 6 to 7% larger than all-electron PySCF's, by up to 0.6 eV, and some metals' were off by as large a share or more. A small shift whose initial- and final-state parts nearly cancel can be off by a larger one. A member with unlike atoms of an element gives the sort that its note names. Unless the quantity names an element, that atom can be of another element from one member to the next, as the one that binds comes first. Outside metals each face has its own zero, its vacuum level, so a change of binding energy between faces includes that of their potentials, and spectra wouldn't show it as it stands. Members can differ in their site and coverage, and their own records have the known errors."], "members": [{"member": "amorphous InGaZnO₄ with 6.9 OH per nm²", "note": "1s of N in C4H13N2OTi, bonded to 2 C and Ti, and to Ga of the surface; its sort is unchecked against measurements", "r²SCAN": 403.24, "HSE06": 403.36, "PBEsol": 403.36}, {"member": "amorphous Ta₂O₅ with 4.7 OH per nm²", "note": "1s of N in C4H13N2OTi, bonded to 2 C and Ti, and to Ta of the surface; its own record has a doubt; its sort is unchecked against measurements", "r²SCAN": 402.58, "HSE06": 402.73, "PBEsol": 402.72}, {"member": "hydroxylated anatase TiO₂(001), with 4.7 terminal OH per nm²", "note": "1s of N in C4H13N2OTi, bonded to 2 C and Ti; its sort is unchecked against measurements", "r²SCAN": 402.86, "HSE06": 402.92, "PBEsol": 403.06}, {"member": "hydroxylated hexagonal La₂O₃(0001), with 10.0 OH per nm²", "note": "1s of N in C4H13N2OTi, bonded to 2 C and Ti; its own record has a doubt; its sort is unchecked against measurements. Its energy was slow to settle, as La₂O₃'s is without a hole too.", "r²SCAN": 401.27, "HSE06": 401.31, "PBEsol": 401.41}], "agreement": {"margin": 0.1, "all methods": {"on_each_member's_sign": {"agree": 4, "disagree": 0}, "on_each_pair's_order": {"agree": 6, "disagree": 0}}, "HSE06 against r²SCAN": {"on_each_member's_sign": {"agree": 4, "disagree": 0}, "on_each_pair's_order": {"agree": 6, "disagree": 0}, "mean_difference": 0.0925, "mean_absolute_difference_as_percent_of_the_mean_size": 0.0, "mean_absolute_difference_in_changes_between_members_as_percent_of_their_mean_size": 6.3}, "PBEsol against r²SCAN": {"on_each_member's_sign": {"agree": 4, "disagree": 0}, "on_each_pair's_order": {"agree": 6, "disagree": 0}, "mean_difference": 0.15, "mean_absolute_difference_as_percent_of_the_mean_size": 0.0, "mean_absolute_difference_in_changes_between_members_as_percent_of_their_mean_size": 3.9}}}, {"quantity": "O 1s binding energy from the clean face's vacuum level, in eV", "methods_and_checks": ["Plane-wave PAW DFT in VASP 6.6.1, as the difference of total energies with and without a core hole, corrected on a surface for the hole's periodic images. Each functional takes the same structure, which r²SCAN+rVV10 in our DFT code relaxed, mostly from a learned potential's proposal. Each element's binding energies are tied to one measured line, so the functionals' agreement on their size shows little, and it's their changes between members that test them. The runs have a frozen core, and on our test molecules r²SCAN's 2p shifts of Al, Si, P and S were on average 6 to 7% larger than all-electron PySCF's, by up to 0.6 eV, and some metals' were off by as large a share or more. A small shift whose initial- and final-state parts nearly cancel can be off by a larger one. A member with unlike atoms of an element gives the sort that its note names. Unless the quantity names an element, that atom can be of another element from one member to the next, as the one that binds comes first. Outside metals each face has its own zero, its vacuum level, so a change of binding energy between faces includes that of their potentials, and spectra wouldn't show it as it stands. Members can differ in their site and coverage, and their own records have the known errors."], "members": [{"member": "amorphous InGaZnO₄ with 6.9 OH per nm²", "note": "1s of O in C4H13N2OTi, bonded to H and Ti; its sort is unchecked against measurements", "r²SCAN": 535.45, "HSE06": 535.46, "PBEsol": 535.43}, {"member": "amorphous Ta₂O₅ with 4.7 OH per nm²", "note": "1s of O in C4H13N2OTi, bonded to H and Ti; its own record has a doubt; its sort is unchecked against measurements", "r²SCAN": 535.69, "HSE06": 535.68, "PBEsol": 535.72}, {"member": "hydroxylated anatase TiO₂(001), with 4.7 terminal OH per nm²", "note": "1s of O in C4H13N2OTi, bonded to H and Ti; its sort is unchecked against measurements", "r²SCAN": 536.91, "HSE06": 536.89, "PBEsol": 536.92}, {"member": "hydroxylated hexagonal La₂O₃(0001), with 10.0 OH per nm²", "note": "1s of O in C4H13N2OTi, bonded to H and Ti; its own record has a doubt; its sort is unchecked against measurements. Its energy was slow to settle, as La₂O₃'s is without a hole too.", "r²SCAN": 534.91, "HSE06": 534.89, "PBEsol": 534.91}], "agreement": {"margin": 0.1, "all methods": {"on_each_member's_sign": {"agree": 4, "disagree": 0}, "on_each_pair's_order": {"agree": 6, "disagree": 0}}, "HSE06 against r²SCAN": {"on_each_member's_sign": {"agree": 4, "disagree": 0}, "on_each_pair's_order": {"agree": 6, "disagree": 0}, "mean_difference": -0.01, "mean_absolute_difference_as_percent_of_the_mean_size": 0.0, "mean_absolute_difference_in_changes_between_members_as_percent_of_their_mean_size": 1.6}, "PBEsol against r²SCAN": {"on_each_member's_sign": {"agree": 4, "disagree": 0}, "on_each_pair's_order": {"agree": 6, "disagree": 0}, "mean_difference": 0.005, "mean_absolute_difference_as_percent_of_the_mean_size": 0.0, "mean_absolute_difference_in_changes_between_members_as_percent_of_their_mean_size": 2.6}}}, {"quantity": "C 1s binding energy from the clean face's vacuum level, in eV", "methods_and_checks": ["Plane-wave PAW DFT in VASP 6.6.1, as the difference of total energies with and without a core hole, corrected on a surface for the hole's periodic images. Each functional takes the same structure, which r²SCAN+rVV10 in our DFT code relaxed, mostly from a learned potential's proposal. Each element's binding energies are tied to one measured line, so the functionals' agreement on their size shows little, and it's their changes between members that test them. The runs have a frozen core, and on our test molecules r²SCAN's 2p shifts of Al, Si, P and S were on average 6 to 7% larger than all-electron PySCF's, by up to 0.6 eV, and some metals' were off by as large a share or more. A small shift whose initial- and final-state parts nearly cancel can be off by a larger one. A member with unlike atoms of an element gives the sort that its note names. Unless the quantity names an element, that atom can be of another element from one member to the next, as the one that binds comes first. Outside metals each face has its own zero, its vacuum level, so a change of binding energy between faces includes that of their potentials, and spectra wouldn't show it as it stands. Members can differ in their site and coverage, and their own records have the known errors."], "members": [{"member": "amorphous InGaZnO₄ with 6.9 OH per nm²", "note": "1s of C in C4H13N2OTi, bonded to 3 H and N; its sort is unchecked against measurements", "r²SCAN": 290.48, "HSE06": 290.55, "PBEsol": 290.42}, {"member": "amorphous Ta₂O₅ with 4.7 OH per nm²", "note": "1s of C in C4H13N2OTi, bonded to 3 H and N; the mean of 2 at 289.58 and 2 at 290.57 in r²SCAN; its own record has a doubt; its sort is unchecked against measurements", "r²SCAN": 290.07, "HSE06": 290.12, "PBEsol": 290.02}, {"member": "hydroxylated anatase TiO₂(001), with 4.7 terminal OH per nm²", "note": "1s of C in C4H13N2OTi, bonded to 3 H and N; its sort is unchecked against measurements", "r²SCAN": 290.8, "HSE06": 290.82, "PBEsol": 290.79}, {"member": "hydroxylated hexagonal La₂O₃(0001), with 10.0 OH per nm²", "note": "1s of C in C4H13N2OTi, bonded to 3 H and N; its own record has a doubt; its sort is unchecked against measurements. Its energy was slow to settle, as La₂O₃'s is without a hole too.", "r²SCAN": 289.44, "HSE06": 289.46, "PBEsol": 289.38}], "agreement": {"margin": 0.1, "all methods": {"on_each_member's_sign": {"agree": 4, "disagree": 0}, "on_each_pair's_order": {"agree": 6, "disagree": 0}}, "HSE06 against r²SCAN": {"on_each_member's_sign": {"agree": 4, "disagree": 0}, "on_each_pair's_order": {"agree": 6, "disagree": 0}, "mean_difference": 0.04, "mean_absolute_difference_as_percent_of_the_mean_size": 0.0, "mean_absolute_difference_in_changes_between_members_as_percent_of_their_mean_size": 4.0}, "PBEsol against r²SCAN": {"on_each_member's_sign": {"agree": 4, "disagree": 0}, "on_each_pair's_order": {"agree": 6, "disagree": 0}, "mean_difference": -0.045, "mean_absolute_difference_as_percent_of_the_mean_size": 0.0, "mean_absolute_difference_in_changes_between_members_as_percent_of_their_mean_size": 3.6}}}, {"quantity": "shift from the substrate's own line, of a surface atom that the species has changed, in eV", "methods_and_checks": ["Plane-wave PAW DFT in VASP 6.6.1, as the difference of total energies with and without a core hole, corrected on a surface for the hole's periodic images. Each functional takes the same structure, which r²SCAN+rVV10 in our DFT code relaxed, mostly from a learned potential's proposal. Each element's binding energies are tied to one measured line, so the functionals' agreement on their size shows little, and it's their changes between members that test them. The runs have a frozen core, and on our test molecules r²SCAN's 2p shifts of Al, Si, P and S were on average 6 to 7% larger than all-electron PySCF's, by up to 0.6 eV, and some metals' were off by as large a share or more. A small shift whose initial- and final-state parts nearly cancel can be off by a larger one. A member with unlike atoms of an element gives the sort that its note names. Unless the quantity names an element, that atom can be of another element from one member to the next, as the one that binds comes first. Outside metals each face has its own zero, its vacuum level, so a change of binding energy between faces includes that of their potentials, and spectra wouldn't show it as it stands. Members can differ in their site and coverage, and their own records have the known errors."], "members": [{"member": "amorphous InGaZnO₄ with 6.9 OH per nm²", "note": "1s of surface O bonded to Zn and Ga, and to Ti of the species; its sort is unchecked against measurements", "r²SCAN": 0.07, "HSE06": 0.07, "PBEsol": 0.11}, {"member": "amorphous Ta₂O₅ with 4.7 OH per nm²", "note": "1s of surface O bonded to 2 Ta, and to Ti of the species; its own record has a doubt; its sort is unchecked against measurements", "r²SCAN": -0.09, "HSE06": -0.1, "PBEsol": -0.12}, {"member": "hydroxylated anatase TiO₂(001), with 4.7 terminal OH per nm²", "note": "1s of surface O bonded to Ti, and to Ti of the species; its sort is unchecked against measurements", "r²SCAN": -0.34, "HSE06": -0.42, "PBEsol": -0.29}, {"member": "hydroxylated hexagonal La₂O₃(0001), with 10.0 OH per nm²", "note": "1s of surface O bonded to 2 La, and to Ti of the species; its own record has a doubt; its sort is unchecked against measurements. Its energy was slow to settle, as La₂O₃'s is without a hole too.", "r²SCAN": 1.03, "HSE06": 1.06, "PBEsol": 0.9}], "agreement": {"margin": 0.1, "all methods": {"on_each_member's_sign": {"agree": 2, "disagree": 0, "too_close_to_tell": 2}, "on_each_pair's_order": {"agree": 6, "disagree": 0}}, "HSE06 against r²SCAN": {"on_each_member's_sign": {"agree": 2, "disagree": 0, "too_close_to_tell": 2}, "on_each_pair's_order": {"agree": 6, "disagree": 0}, "mean_difference": -0.015, "mean_absolute_difference_as_percent_of_the_mean_size": 7.8, "mean_absolute_difference_in_changes_between_members_as_percent_of_their_mean_size": 8.0}, "PBEsol against r²SCAN": {"on_each_member's_sign": {"agree": 2, "disagree": 0, "too_close_to_tell": 2}, "on_each_pair's_order": {"agree": 6, "disagree": 0}, "mean_difference": -0.0175, "mean_absolute_difference_as_percent_of_the_mean_size": 16.3, "mean_absolute_difference_in_changes_between_members_as_percent_of_their_mean_size": 14.3}}}]}